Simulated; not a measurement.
{"formula": "Y2CuGa3", "space_group": "Pmm2", "property": "electric field gradients and quadrupole couplings", "method": {"name": "r²SCAN", "program": "dft", "known_error": "In our tests on 74 crystals, 83 quadrupole couplings of various elements lay typically 10% from the measured ones, and within 25% four times in five, though small ones can be far off."}, "notes": ["The gradients are for atoms at rest. Vzz is the tensor's principal value of largest size. A coupling is the size of eQVzz/h, for the isotope's tabulated quadrupole moment Q (Stone, IAEA, INDC(NDS)-0833, 2021). A site's number counts its element's sites in the structure's order."], "caution": "Some of these results are doubtful; see the notes after them.", "values": {"sites": {"Y1": {"Vzz_1e21_V_per_m2": -1.24, "asymmetry": 0.15}, "Y2": {"Vzz_1e21_V_per_m2": -1.7, "asymmetry": 0.17}, "Cu": {"Vzz_1e21_V_per_m2": 6.67, "asymmetry": 0.19, "Vzz_axis": "along a", "isotope": "63Cu", "quadrupole_coupling_size_MHz": 35.5, "highest_NQR_line_MHz": 17.8}, "Ga1": {"Vzz_1e21_V_per_m2": 5.37, "asymmetry": 0.86, "isotope": "69Ga", "quadrupole_coupling_size_MHz": 22.2, "highest_NQR_line_MHz": 12.4}, "Ga2": {"Vzz_1e21_V_per_m2": 7.8, "asymmetry": 0.89, "isotope": "69Ga", "quadrupole_coupling_size_MHz": 32.3, "highest_NQR_line_MHz": 18.1}, "Ga3": {"Vzz_1e21_V_per_m2": 4.25, "asymmetry": 0.38, "isotope": "69Ga", "quadrupole_coupling_size_MHz": 17.6, "highest_NQR_line_MHz": 8.99}}}, "structure": {"cell": {"a": 3.708, "b": 4.299, "c": 7.452}, "sites": [["Y", "1a", 0, 0, 0], ["Y", "1b", 0, 0.5, 0.4919], ["Cu", "1c", 0.5, 0, 0.3254], ["Ga", "1c", 0.5, 0, 0.6518], ["Ga", "1d", 0.5, 0.5, 0.1707], ["Ga", "1d", 0.5, 0.5, 0.8317]], "relaxed_in": "r²SCAN", "starting_structure": "a calculated one from the Alexandria database"}, "ground_state": {"method": "r²SCAN", "program": "dft", "energy_above_hull_meV_per_atom": 10, "magnetic_order": "none"}, "notes_on_the_results": {"notes": ["By Löwdin's projections, Cu's d orbitals hold 9.69 electrons, and dxy + dx²−y² − (dxz + dyz)/2 − dz² is −0.04, with z along the axis of Vzz. These counts move charge from anions to cations, so they compare only between sites with like neighbours, and to about 0.03 electron. A positive imbalance makes Vzz more positive, but uneven p orbitals, which aren't counted, often outweigh it.", "At Y1, Y2, Ga1, Ga2 and Ga3, a coarser mesh of k-points may change the gradient by up to a quarter, or by 0.04 × 10²¹ V/m² where it is small.", "Where the asymmetry is near 1, Vzz's sign and axis say little.", "The remaining notes are on the crystal's structure and ground state.", "The crystal lies 10 meV per atom above another structure of this formula, one built by analogy with a form of Y₂CuSi₃, in space group Fmmm."]}, "run_times": {"this_property": ["r²SCAN single point with electric field gradients (6 atoms, 3,328 k-points): 25 s on 16 vCPUs (AMD EPYC).", "r²SCAN single point with electric field gradients (6 atoms, 1,568 k-points): 1.9 min on 4 vCPUs (Intel Xeon).", "r²SCAN single point (6 atoms, 792 k-points): 40 s on 4 vCPUs (Intel Xeon).", "Together these used 17 vCPU-minutes."]}}